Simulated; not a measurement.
{"formula": "LuNbO4", "space_group": "I4_1/a", "property": "doping limits", "method": {"name": "r²SCAN supercells of the charged native defects, at one k-point, relaxed in VASP, given their energies by single points in our DFT code, corrected for their size, and set against HSE06's band edges", "program": "VASP 6.6.1 for the supercells' structures, with our DFT code for their energies, our DFT code for the band edges and the permittivity, and pydefect 0.10.1 for the correction", "known_error": "Where two crystals' limits differed by 0.75 eV or more, the one with the lower value had reached the higher measured carrier density in 26 of 26 p-type pairs, mostly against three oxides, and 36 of 47 n-type ones, and in wide gaps the limits can be too hopeful by 0.7 eV or more. Those tests had VASP's energies for the supercells, and not our DFT code's. The cells weren't relaxed again in our DFT code, which would usually change the energies only slightly."}, "notes": ["The limits are from vacancies of Lu, Nb and O; the vacancy of a whole NbO₄ ion; interstitial Lu, Nb and O; the antisites O on Lu, O on Nb, Lu on O, Nb on O, Nb on Lu and Lu on Nb. Net charges are in brackets, with any spin. With its electrons paired, each is taken at its usual charges, or, if it has none, at growing charges of both signs, up to one that is too great for it, and beyond 4 only as far as its ions' full charges lead. Unpaired electrons are tried where one of those states has a level for them. A listed state needn't be the defect's stable one anywhere in the gap, and at a high charge may include carriers that the host traps beside it. No molecular ion was calculated as an interstitial. The supercell has 60 atoms, and its images lie 9.8 Å apart. There, at one mean-value k-point, away from Γ, VASP relaxed 79 defect structures with PBEsol, and then, with r²SCAN, each defect's best at each charge that it held. A relaxation stops, often at its first step in the second functional, once it is predicted to gain under 4 meV more in the first or 8 meV in the second, and that gain is counted. One that runs out of steps may have up to 50 meV left. The size correction (after Kumagai and Oba) uses a static permittivity of 15 to 23 by axis.", "A limit is the Fermi level at which the first of these native defects costs nothing, and says nothing of whether a dopant dissolves or is shallow.", "Aligned by the mean electrostatic potential, HSE06's valence-band top lies 0.72 eV below r²SCAN's, and its conduction-band bottom 0.46 eV above r²SCAN's, whose gap is 4.16 eV with the supercell's settings. HSE06 can make a gap this wide too narrow, and both limits too hopeful. In our tests the limits were up to 0.7 eV too hopeful in main-group oxides and nitrides, and the gaps fell shortest in salts, while those of titanates and a tantalate were about right. The chemical potentials are bounded by the crystal's competing phases, calculated in our DFT code with r²SCAN at 0 K, and by O₂ at 1000 K and 1 bar, with free energies from CODATA and the NIST-JANAF tables. Any lower form of its own formula is ignored.", "The remaining notes are on the crystal's structure and ground state.", "In a wide-gap oxide of Ti, V, Nb, Ta, Mo or W, the gap in r²SCAN is typically 0 to 15% below the measured edge of absorption, by our tests."], "caution": "Some of these results are doubtful; see the notes after them.", "structure": {"origin_choice": 2, "cell": {"a": 5.134, "c": 10.816}, "sites": [["Lu", "4a", 0, 0.25, 0.125], ["Nb", "4b", 0, 0.25, 0.625], ["O", "16f", 0.1828, 0.0024, 0.2845]], "relaxed_in": "r²SCAN", "starting_structure": "a guess, made by putting other elements into another crystal's structure, and relaxing or resizing it with learned potentials"}, "values": {"host_band_gap_eV": 5.35, "p_type_limit_above_valence_band_eV": 1.46, "n_type_limit_below_conduction_band_eV": 0.57, "growth_for_these_limits": "the best for each doping", "are_only_lower_bounds": true}, "ground_state": {"method": "r²SCAN", "program": "our DFT code", "energy_above_hull_meV_per_atom": 0, "magnetic_order": "none"}, "notes_on_the_results": {"notes": ["The formation energies and limits are from single points in our DFT code with r²SCAN, at the same k-point, on the structures that VASP relaxed in that functional. The elements' energies are our DFT code's too, as the chemical potentials are. The structures, the spins and the orbitals that decide which states count are VASP's. So are r²SCAN's own gap and band edges above, and the energy by which the perfect crystal traps a carrier, which therefore compares only roughly with the energies here.", "p-type limit: 1.46 eV, counted from the valence-band top into the gap. With the Fermi level there, the NbO₄ vacancy (3+) and Nb on Lu (2+) cost nothing. This is in the growth that favours p-type doping most, with chemical potentials, counted from the elements at 0 K, of −8.16 eV for Lu, −7.98 eV for Nb and −1.10 eV for O, in equilibrium with O₂ gas at 1000 K and 1 bar.", "In that growth, with the Fermi level at the valence-band top, the formation energies, in the order in which the donors would pin it, are −4.38 eV for the NbO₄ vacancy (3+), −2.92 eV for Nb on Lu (2+), −2.36 eV for the O vacancy (2+), −5.88 eV for interstitial Nb (5+), −4.42 eV for Nb on O (7+), −2.36 eV for Lu on O (5+), −2.66 eV for Nb on O (6+, spin 1/2), −0.87 eV for interstitial Lu (3+), −0.45 eV for Nb on O (5+), 0.12 eV for Lu on O (4+, spin 1/2), 1.92 eV for Nb on O (4+, spin 1/2), 0.62 eV for Nb on Lu (+, spin 1/2), 1.02 eV for the O vacancy (+, spin 1/2), 3.56 eV for Lu on O (3+), 2.69 eV for interstitial Lu (2+, spin 1/2), 4.66 eV for Nb on O (3+), 5.43 eV for O on Lu (3+), 5.60 eV for O on Lu (2+, spin 1/2), 5.92 eV for O on Nb (2+, spin 1/2), 7.38 eV for Lu on O (2+, spin 1/2), 8.16 eV for Nb on O (2+, spin 1/2), 6.88 eV for O on Nb (+), 7.15 eV for O on Lu (+), 11.73 eV for Nb on O (+) and 11.75 eV for Lu on O (+). The energy of interstitial Nb (4+) isn't given, since its structure may not be the lowest. For interstitial Nb (6+) there is only a rough estimate from PBEsol, by which it would pin the Fermi level later. Around the NbO₄ vacancy (3+), its 8 nearest Lu (at first 3.63 to 3.73 Å away) move about 0.15 Å outwards, and its 4 nearest Nb (at first 3.73 Å away) move about 0.1 Å inwards, counted from where the ion's middle was.", "n-type limit: 0.57 eV, counted from the conduction-band bottom into the gap. With the Fermi level there, the Lu vacancy (3−) and Lu on Nb (2−) cost nothing. This is in the growth that favours n-type doping most, with chemical potentials, counted from the elements at 0 K, of −4.12 eV for Lu, −0.50 eV for Nb and −3.98 eV for O, in equilibrium with solid Nb₂O₃ (structure by analogy). The limit depends on how stable solid Nb₂O₃ really is, for which only a predicted structure was used.", "In that growth, with the Fermi level at the conduction-band bottom, the formation energies, in the order in which the acceptors would pin it, are −1.71 eV for the Lu vacancy (3−), −1.14 eV for Lu on Nb (2−), an uncertain amount for the Nb vacancy (5−), an uncertain amount for O on Nb (7−), −0.44 eV for O on Lu (5−), 0.15 eV for interstitial O (2−), an uncertain amount for O on Nb (6−, spin 1/2), 2.02 eV for O on Lu (4−, spin 1/2), an uncertain amount for the Nb vacancy (4−, spin 1/2), an uncertain amount for O on Nb (5−), 3.89 eV for O on Lu (3−), an uncertain amount for O on Nb (4−, spin 1/2), 4.08 eV for Nb on O (2−, spin 1/2), 8.52 eV for O on Nb (3−), 3.09 eV for interstitial O (−, spin 1/2), 7.25 eV for O on Lu (2−, spin 1/2), 4.73 eV for Nb on O (−), 11.17 eV for O on Nb (2−, spin 1/2), 8.47 eV for Lu on O (−), 10.76 eV for O on Lu (−) and 14.83 eV for O on Nb (−, spin 1). Where an amount is called uncertain, the potentials at the distant atoms, on which its correction for the supercell's size is aligned, disagree among themselves. The energy of Lu on Nb (−) isn't given, since its structure may not be the lowest. Around the Lu vacancy (3−), its 8 nearest O (at first 2.29 to 2.34 Å away) move about 0.15 Å outwards.", "O on Nb (3+) is left out, since it doesn't hold that charge here, and takes electrons from the valence band or from distant atoms. Lu on O (3−), Lu on O (2−) and Nb on O (3−) are left out, since each doesn't hold that charge here, and gives electrons to the conduction band or to distant atoms. Whether a defect holds a charge was tested only in PBEsol or r²SCAN, so a state that is left out might be held with the Fermi level between r²SCAN's band edge and HSE06's. A hole or an electron in a wide orbital that is made of a band's own states is taken to move with that band's edge from r²SCAN to HSE06. The formation energies above include that change, which is 0.72 eV for Lu on Nb (−, spin 1/2).", "A self-trapped electron in the perfect crystal, which isn't counted here, costs nothing with the Fermi level 0.67 eV below the conduction-band bottom, by VASP, so it may pin the Fermi level there first.", "Another form of this crystal is 2 meV per atom lower, so this one may be unstable to a distortion that this supercell can't hold."]}, "run_times": {"this_property": ["Our DFT code, r²SCAN single point (12 atoms, 75 k-points): 7 s on 4 vCPUs (AMD EPYC).", "Our DFT code, HSE06 single point with band energies (12 atoms, 32 k-points, bands at 2 k-points): 26 s on 16 vCPUs (AMD EPYC).", "Our DFT code, r²SCAN single point with band energies (12 atoms, 128 k-points, bands at 4 k-points): 8 s on 4 vCPUs (AMD EPYC).", "Our DFT code, r²SCAN DFPT Γ-point phonons, permittivity and Born charges with their ground state (12 atoms, 75 k-points, further k-points of its own for the field's response): 24 s on 16 vCPUs (AMD EPYC).", "pydefect, finite-size charge corrections, 129 runs: 2 to 4 s each on 4 vCPUs (AMD EPYC), summing to 5.2 min.", "Our DFT code, r²SCAN single point, 49 runs (1 k-point): from 16 s (60 atoms) to 3.9 min (60 atoms, spin-polarised, charged cell) on 4 vCPUs (Intel Xeon), summing to 37 min.", "Its runs, timed or not, include those on the perfect crystal, and any on an element, but not those behind its hull of competing phases."]}}